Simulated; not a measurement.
{"formula": "C24H24N2O2", "space_group": "P-1", "property": "Bader charges", "method": {"name": "r²SCAN+rVV10, with Bader's analysis of the density", "program": "our DFT code", "known_error": "In our tests on over 100 crystals, our DFT code's and VASP's mean charges of an element differed by 0.01 e in the median, and by about 0.3 e at most, in perchlorates, where our DFT code's match a calculation with all the electrons."}, "notes": ["Sites are numbered by element in the order of the structure's list, and are given only where an element's atoms differ by 0.05 e or more.", "A Bader charge is not an oxidation state: in a salt it's usually smaller, and in an alloy it also counts how the atoms share the space.", "Our own script averages the atoms' charges, and gives any maximum of the density on a bond between two like atoms of a non-metal or metalloid to those atoms.", "The remaining notes are on the crystal's structure and ground state.", "In a crystal of molecules, the gap in r²SCAN+rVV10 was typically 35 to 45% narrower than by G₀W₀ in our tests."], "structure": {"cell": {"a": 5.167, "b": 9.64, "c": 9.692, "alpha": 98.15, "beta": 98.23, "gamma": 101.78}, "sites": [["C", "2i", 0.0312, 0.0777, 0.3901], ["C", "2i", 0.0783, 0.1575, 0.2715], ["C", "2i", 0.1192, 0.6495, 0.3571], ["C", "2i", 0.1225, 0.7217, 0.9087], ["C", "2i", 0.1411, 0.7324, 0.2513], ["C", "2i", 0.2176, 0.0105, 0.6067], ["C", "2i", 0.2481, 0.0876, 0.4976], ["C", "2i", 0.271, 0.5468, 0.3691], ["C", "2i", 0.3163, 0.7151, 0.1566], ["C", "2i", 0.3311, 0.8013, 0.0393], ["C", "2i", 0.4456, 0.5281, 0.2749], ["C", "2i", 0.4678, 0.6117, 0.1697], ["H", "2i", -0.0172, 0.6659, 0.4297], ["H", "2i", 0.0212, 0.8119, 0.2425], ["H", "2i", 0.0801, 0.2916, 0.0676], ["H", "2i", 0.155, 0.6137, 0.8774], ["H", "2i", 0.2545, 0.4818, 0.4513], ["H", "2i", 0.3096, 0.8166, 0.7542], ["H", "2i", 0.2917, 0.9074, 0.0724], ["H", "2i", 0.388, 0.0211, 0.6901], ["H", "2i", 0.4402, 0.1572, 0.4958], ["H", "2i", 0.3935, 0.4022, 0.9025], ["H", "2i", 0.4373, 0.5526, 0.7167], ["H", "2i", 0.4692, 0.182, 0.9897], ["O", "2i", 0.301, 0.1797, 0.2345], ["N", "2i", 0.1327, 0.7979, 0.7904]], "relaxed_in": "r²SCAN+rVV10", "starting_structure": "a measured one from the Crystallography Open Database"}, "values": {"mean_charges_e": {"C": 0.13, "H": 0.08, "O": -1.26, "N": -1.31}, "charges_of_unlike_sites_e": {"C1": -0.05, "C2": 1.52, "C3": -0.05, "C4": 0.38, "C5": -0.05, "C6": -0.04, "C7": -0.02, "C8": -0.05, "C9": -0.03, "C10": 0.02, "C11": -0.04, "C12": -0.05, "H1": 0.04, "H2": 0.05, "H3": 0.06, "H4": 0.03, "H5": 0.04, "H6": 0.48, "H7": 0.02, "H8": 0.07, "H9": 0.09, "H10": 0.04, "H11": 0.06, "H12": 0.03}, "mean_basin_volumes_Å3": {"C": 9.9, "H": 6.3, "O": 18.0, "N": 14.3}}, "ground_state": {"method": "r²SCAN+rVV10", "program": "our DFT code", "energy_above_hull_meV_per_atom": 139, "magnetic_order": "none"}, "notes_on_the_results": {"notes": ["The remaining notes are on the crystal's structure and ground state.", "Its volume ends 5% smaller than in the measured structure from which it began. The calculation leaves out thermal and zero-point expansion."]}, "run_times": {"this_property": ["Our DFT code, r²SCAN+rVV10 single point with Bader charges (52 atoms, 84 k-points): 26 s on 16 vCPUs (AMD EPYC)."]}}